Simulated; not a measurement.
{"conductor": "Cu (fcc)", "boundary": "Σ3 (55-1)/(117)[1-10] asymmetric tilt boundary", "disorientation_deg": 60.0, "series": ["The resistance of grain boundaries in Cu (fcc): the misorientation of the (111) twin, on other planes through [1-10]", "The resistance of the Σ3 (55-1)/(117)[1-10] asymmetric tilt boundary in cubic conductors"], "method": "Landauer transmission at zero bias between two semi-infinite perfect crystals, from plane-wave PAW DFT in our DFT code, in r²SCAN, PBEsol and LAK (the meta-GGA of Lebeda, Aschebrock and Kümmel), all on one structure. The junction's potential comes from a slab of 99 atoms, with about 15 Å or more of each crystal, k-points that span 38 Å or more, a Gaussian smearing of 0.1 eV and no search for lower electronic states. The program then solved that slab again with Fermi–Dirac occupations at 300 K, on k-points that it chose for an error of 1% in the resistance (666 inequivalent ones in r²SCAN, where the table of runs counts the first run's). Each crystal's potential comes from a bulk run of its own. The plane waves fade out smoothly around 450 eV in r²SCAN, 360 eV in PBEsol and 570 eV in LAK. The conductance per area, G, is averaged over the electrons' energies at 300 K, with the atoms at rest, and is summed over 1,352 inequivalent k-points in r²SCAN, which the program refined. With G₁ and G₂ the perfect crystals' ballistic conductances, the specific resistance is 1/G − (1/G₁ + 1/G₂)/2, a formula that takes the arriving electrons' directions to be randomised. 1 fΩ m² is 10⁻¹⁵ Ω m².", "structure_found_by": "The clean boundary is flat, ordered and at 0 K. 1,205 trials on interatomic potentials, ranked by the learned potential PET-MAD, proposed its forms. r²SCAN relaxed the best in a periodic bicrystal, whose boundaries are about 13 Å apart, and this is the lowest that ended soundly, or the simplest that ties with it. It was then set between two perfect crystals at r²SCAN's lattice, which were held at the offset of that bicrystal's grains, and r²SCAN relaxed the 20 Å between them again, in a slab with about 7 Å or more of each.", "tests": "On 15 ordered grain boundaries in 11 conductors, 25 Å of each crystal in the slab changed the resistance by at most 0.5%. Relaxing a region about 10 Å thicker around each of those boundaries changed its resistance by at most 2%. As a second code, SIESTA with TBtrans repeated 200 of our smaller ordered boundaries in PBEsol, on the same structures and by the same formula. Of those, 95 had a guest, and 183 were drawn at random. It gave no result on 2 more. Our DFT code's whole resistance differed from SIESTA's by a median 1.3%, and by at most 20%.", "lab_check": "This method missed its lab check. As a share of what measured polycrystals show for each boundary crossed, which is itself uncertain by up to twofold, the median resistance of clean coincidence boundaries was about 90% in Al, 20% in Cu and 20% in Ni. Against less certain measurements it was about 50% in Au and 80% in Mo. Aluminium's coherent twin resisted 9 times as much as in its one measurement, in each of two programs. Earlier studies by this method missed too, as real boundaries in bulk metals resisted more than the calculated ones.", "results": {"r²SCAN": {"specific_resistance_fOhm_m2": 0.105, "conductance_per_fOhm_m2": 1.022, "perfect_crystal's_ballistic_conductance_per_fOhm_m2": {"lower grain": 1.17, "upper grain": 1.12}, "percent_of_channels_reflected": {"lower grain": 12.4, "upper grain": 9.11}, "percent_that_must_reflect_for_want_of_a_channel_at_the_same_wavevector_of_this_cell": {"lower grain": 7.0, "upper grain": 4.0}, "program's_estimate_of_the_k_sum's_error_in_the_conductance_percent": 0.3}, "PBEsol": {"specific_resistance_fOhm_m2": 0.105, "conductance_per_fOhm_m2": 1.024, "perfect_crystal's_ballistic_conductance_per_fOhm_m2": {"lower grain": 1.17, "upper grain": 1.13}, "percent_of_channels_reflected": {"lower grain": 12.3, "upper grain": 9.18}, "percent_that_must_reflect_for_want_of_a_channel_at_the_same_wavevector_of_this_cell": {"lower grain": 7.0, "upper grain": 4.0}, "program's_estimate_of_the_k_sum's_error_in_the_conductance_percent": 0.2}, "LAK": {"specific_resistance_fOhm_m2": 0.108, "conductance_per_fOhm_m2": 1.017, "perfect_crystal's_ballistic_conductance_per_fOhm_m2": {"lower grain": 1.16, "upper grain": 1.12}, "percent_of_channels_reflected": {"lower grain": 12.6, "upper grain": 9.27}, "percent_that_must_reflect_for_want_of_a_channel_at_the_same_wavevector_of_this_cell": {"lower grain": 7.0, "upper grain": 4.0}, "program's_estimate_of_the_k_sum's_error_in_the_conductance_percent": 0.2}}, "range_across_methods_as_percent_of_their_mean": 2.4, "resistivity_that_one_such_boundary_across_a_line_every_10_nm_would_add_uOhm_cm": {"r²SCAN": 1.05, "PBEsol": 1.05, "LAK": 1.08}, "the_boundary": {"about": "In r²SCAN, for the clean boundary in the periodic bicrystal. A bond joins atoms within 3.05 Å. An atom is disturbed if its neighbours lie, as a root mean square, over a tenth of the shortest bond from their places in either grain.", "lattice_constants_A": [3.576, 3.576, 3.576], "energy_J_m2": 0.557, "excess_volume_A3_per_A2": 0.14, "repeat's_area_A2": 22.8, "the_boundary's_plane_is": "no mirror or glide plane", "disturbed_atoms_per_nm2": 35.0, "net_bonds_missing_per_nm2": 4.4, "shortest_distances_A": {"bicrystal": {"Cu–Cu": 2.42}, "bulk": {"Cu–Cu": 2.53}}}, "its_electrons": {"method": "r²SCAN", "percent_reflected_at_0.15_eV_below_the_Fermi_level_at_it_and_0.15_eV_above": [10, 11, 12], "least_and_most_Bader_charge_e": {"between_the_crystals": {"Cu": [-0.03, 0.03]}, "in_the_lower_crystal": {"Cu": 0.0}}}, "structure": {"repeat_in_the_plane_A": [[2.5284, 0.0, 0.0], [1.2642, 9.0281, 0.0]], "lower_crystal": {"fills_the_heights_below_A": 4.044, "vectors_A": [[-2.5284, 0.0, 0.0], [-1.2642, -9.0281, 0.0], [0.0, 3.5404, 0.5007]], "atoms_A": [["Cu", 1.896, 4.514, 7.299]]}, "atoms_between_A": [["Cu", 1.896, 1.327, 4.291], ["Cu", 1.896, 4.87, 4.797], ["Cu", 1.896, 8.405, 5.298], ["Cu", 0.632, 2.919, 5.796], ["Cu", 3.16, 6.467, 6.301], ["Cu", 1.896, 0.961, 6.79], ["Cu", 1.896, 4.517, 7.297], ["Cu", 1.896, 8.064, 7.819], ["Cu", 0.632, 2.533, 8.283], ["Cu", 3.16, 6.139, 8.803], ["Cu", 1.896, 0.612, 9.32], ["Cu", 1.896, 4.11, 9.743], ["Cu", 1.896, 7.793, 10.381], ["Cu", 0.632, 2.11, 10.822], ["Cu", 3.16, 5.729, 11.206], ["Cu", 1.896, 3.723, 12.156], ["Cu", 1.896, 0.391, 12.171], ["Cu", 1.896, 7.251, 12.754], ["Cu", 3.16, 5.188, 13.615], ["Cu", 0.632, 2.325, 13.749], ["Cu", 1.896, 9.006, 14.418], ["Cu", 1.896, 6.617, 15.123], ["Cu", 1.896, 3.995, 15.382], ["Cu", 1.896, 1.592, 15.889], ["Cu", 3.16, 8.2, 16.498], ["Cu", 3.16, 5.605, 16.978], ["Cu", 0.632, 3.167, 17.433], ["Cu", 0.632, 0.735, 17.958], ["Cu", 1.896, 7.242, 18.448], ["Cu", 1.896, 4.757, 18.97], ["Cu", 1.896, 2.3, 19.464], ["Cu", 3.16, 8.842, 19.946], ["Cu", 3.16, 6.362, 20.453], ["Cu", 0.632, 3.883, 20.968], ["Cu", 0.632, 1.402, 21.459], ["Cu", 1.896, 7.954, 21.951], ["Cu", 1.896, 5.478, 22.458], ["Cu", 1.896, 2.994, 22.961], ["Cu", 1.896, 0.514, 23.46]], "upper_crystal": {"fills_the_heights_above_A": 23.709, "vectors_A": [[2.5284, 0.0, 0.0], [-1.2642, 9.0281, 0.0], [0.0, -2.4783, 0.5007]], "atoms_A": [["Cu", 3.16, 6.359, 20.454]]}}, "run_times": ["r²SCAN relaxation between two leads, in our DFT code (67 atoms): 12 s on one H200.", "r²SCAN transmission in our DFT code (99 atoms): 722 s on one H200.", "PBEsol transmission in our DFT code (99 atoms): 270 s on one H200.", "LAK transmission in our DFT code (99 atoms): 948 s on one H200."]}